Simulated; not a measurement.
{"formula": "SrLaAuIn", "space_group": "F-43m", "property": "Mössbauer parameters", "of": {"nucleus": "197Au"}, "method": {"name": "r²SCAN", "program": "dft", "known_error": "In our tests on ten salts, and no alloy, its splittings missed the measured ones by 0.4 mm/s on average, and by as much where they were small."}, "notes": ["The parameters are for atoms at rest. They are calculated with harder PAW data than usual. Velocities are for the γ ray of 77.3 keV.", "The line was fitted to shifts from −1.47 to +2.45 mm/s, so one outside that range may be further off.", "The values leave out spin–orbit coupling."], "values": {"sites": {"Au": {"isomer_shift_mm_per_s": null, "quadrupole_splitting_mm_per_s": 0}}}, "structure": {"cell": {"a": 7.794}, "sites": [["Sr", "4a", 0, 0, 0], ["La", "4b", 0.5, 0.5, 0.5], ["Au", "4c", 0.25, 0.25, 0.25], ["In", "4d", 0.75, 0.75, 0.75]], "relaxed_in": "r²SCAN", "starting_structure": "a calculated one from the Alexandria database"}, "ground_state": {"method": "r²SCAN", "program": "dft", "energy_above_hull_meV_per_atom": 93, "magnetic_order": "none"}, "notes_on_the_results": {"notes": ["At Au the isomer shift comes out as +5.49 mm/s.", "By Löwdin's projections, Au's d orbitals hold 9.67 electrons. These counts move charge from anions to cations, so they compare only between sites with like neighbours, and to about 0.03 electron.", "The isomer shift is against a source in Pt, from the density at the nucleus by a straight line that is fitted to the measured shifts of 12 sites. It misses those by nearly a fifth of their range, so the shift isn't given as a value."]}, "run_times": {"this_property": ["r²SCAN single point with electric field gradients, 2 runs (4 atoms, 800 eV cutoff): 2.7 min (20×20×20 k-mesh) and 3.1 min (15×15×15 k-mesh) on 4 vCPUs (Intel Xeon).", "r²SCAN single point (4 atoms, 12×12×12 k-mesh): 11 s on 4 vCPUs (AMD EPYC).", "Together these used 24 vCPU-minutes."]}}